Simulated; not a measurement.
{"formula": "Y3Mg3PdCuGa", "space_group": "P-6", "property": "Bader charges", "method": {"name": "r²SCAN, with Bader's analysis of the density", "program": "our DFT code", "known_error": "In our tests on over 100 crystals, our DFT code's and VASP's mean charges of an element differed by 0.01 e in the median, and by about 0.3 e at most, in perchlorates, where our DFT code's match a calculation with all the electrons."}, "notes": ["A Bader charge is not an oxidation state: in a salt it's usually smaller, and in an alloy it also counts how the atoms share the space.", "Our own script averages the atoms' charges, and gives any maximum of the density on a bond between two like atoms of a non-metal or metalloid to those atoms.", "Electrons between the atoms, as in an electride, count as an atom's unless the density has a maximum there."], "structure": {"cell": {"a": 7.582, "c": 3.96}, "sites": [["Y", "3j", 0.3217, 0.0734, 0], ["Mg", "3k", 0.0902, 0.6623, 0.5], ["Pd", "1b", 0, 0, 0.5], ["Cu", "1c", "1/3", "2/3", 0], ["Ga", "1f", "2/3", "1/3", 0.5]], "relaxed_in": "r²SCAN", "starting_structure": "a calculated one from the Open Quantum Materials Database"}, "values": {"mean_charges_e": {"Y": 1.54, "Mg": 1.28, "Pd": -2.85, "Cu": -3.11, "Ga": -2.51}, "mean_basin_volumes_Å3": {"Y": 17.8, "Mg": 8.8, "Pd": 38.3, "Cu": 40.5, "Ga": 38.5}}, "ground_state": {"method": "r²SCAN", "program": "our DFT code", "energy_above_hull_meV_per_atom": 20, "magnetic_order": "none"}, "run_times": {"this_property": ["Our DFT code, r²SCAN single point with Bader charges (9 atoms, 588 k-points): 47 s on 4 vCPUs (AMD EPYC)."]}}